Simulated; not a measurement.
{"formula": "CaYMg14", "space_group": "P4/mmm", "property": "relaxed structure and formation energy", "method": {"name": "r²SCAN", "program": "dft", "known_error": "On alloys and other crystals with few anions or none in our tests, it missed measured formation enthalpies by 0.05 eV per atom and volumes by 1.5% on average. Its competing phases and elements may have used any of our builds. Put on one zero, their energies agreed within 0.13 meV per atom in nine of ten, but about one magnetic run in fifty ended in another state."}, "notes": ["The hull is built from a list of measured and predicted phases of these elements, in the same method. Most of those were relaxed by a learned potential and then loosely by DFT, which in a few left the potential's cell as it was.", "In our tests the cohesive energies of 22 transition metals missed by 0.4 eV per atom on average, and a compound carries its elements' errors in proportion.", "The states at the Fermi level are averaged over about 0.1 eV.", "A label such as Mg1 counts that element's sites, in the structure's order.", "The formation energy is relative to fcc Ca, hcp Y (ferromagnetic in r²SCAN, unlike the real metal; the moments lower that metal by about 40 meV per Y atom) and hcp Mg."], "values": {"formation_energy_eV_per_atom": -0.023, "energy_above_hull_meV_per_atom": 27, "cohesive_energy_eV_per_atom": 1.91, "band_gap_eV": 0.0, "states_at_fermi_level_per_eV_per_atom": 0.37, "unenhanced_sommerfeld_coefficient_mJ_per_K2_per_mol_of_atoms": 0.87, "density_g_per_cm3": 2.02, "volume_Å3_per_atom": 24.12, "magnetic_order": "none", "dimensions_of_bonding": 3, "is_polar": false, "nearest_neighbours_Å": {"Mg–Mg": 3.07, "Y–Mg": 3.24, "Ca–Mg": 3.27}, "neighbours": {"Ca": "12 Mg (8 at 3.27 and 4 at 3.47 Å) [cuboctahedron]", "Y": "12 Mg (8 at 3.24 and 4 at 3.47 Å) [cuboctahedron]", "Mg1": "12 Mg (8 at 3.10 and 4 at 3.47 Å) [distorted cuboctahedron]", "Mg2 and Mg3": "12 Mg (8 at 3.07 to 3.08 and 4 at 3.47 Å) [distorted cuboctahedron]", "Mg4": "8 Mg at 3.25 Å, 2 Ca at 3.47 Å and 2 Y at 3.47 Å [cuboctahedron]", "Mg5": "10 Mg at 3.07 to 3.50 Å, 1 Y at 3.24 Å and 1 Ca at 3.27 Å"}, "lowest_mixture_of_other_formulas": [{"formula": "Mg", "share_of_atoms": 0.531}, {"formula": "Y2Mg7", "space_group": "Cmcm", "share_of_atoms": 0.281, "formation_energy_eV_per_atom": -0.092, "structure_is_by_analogy": true}, {"formula": "CaMg2", "space_group": "P6_3/mmc", "share_of_atoms": 0.188, "formation_energy_eV_per_atom": -0.131, "structure_is_from": "the Materials Project"}], "energy_above_that_mixture_meV_per_atom": 27}, "structure": {"cell": {"a": 6.944, "c": 8.006}, "sites": [["Ca", "1a", 0, 0, 0], ["Y", "1c", 0.5, 0.5, 0], ["Mg", "1b", 0, 0, 0.5], ["Mg", "1d", 0.5, 0.5, 0.5], ["Mg", "2e", 0, 0.5, 0.5], ["Mg", "2f", 0, 0.5, 0], ["Mg", "8r", 0.2522, 0.2522, 0.2669]], "relaxed_in": "r²SCAN", "before_relaxation": {"source": "a calculated one from the Alexandria database", "space_group": "Amm2", "cell": {"a": 10.368, "b": 7.144, "c": 10.694}, "sites": [["Ca", "2a", 0, 0, 0], ["Y", "2a", 0, 0, 0.4962], ["Mg", "2b", 0.5, 0, 0.4317], ["Mg", "2b", 0.5, 0, 0.9173], ["Mg", "4c", 0.2446, 0, 0.2449], ["Mg", "4c", 0.2484, 0, 0.7318], ["Mg", "4d", 0, 0.2466, 0.7499], ["Mg", "4e", 0.5, 0.2377, 0.1797], ["Mg", "8f", 0.2647, 0.2482, 0.9865]]}}, "notes_on_the_results": {"notes": ["DFT reaches this structure both by itself and after a learned potential has taken the relaxation's first steps. No distortion of lower symmetry was looked for, except any that an order of spins or orbitals brings, so the crystal may be unstable against one.", "The crystal's relaxation began in space group Amm2 with 16 atoms in the primitive cell, and ended within 0.03 Å of the higher symmetry of space group P4/mmm.", "Another structure of this formula, one from the Materials Project in space group P-6m2, lies 29 meV per atom above the crystal.", "No moments survive from a start with parallel spins."]}, "run_times": {"relaxation_and_ground_state": ["The learned potential PET-MAD, first guess at the structure, which DFT may not use (16 atoms): 12 s on 4 vCPUs (AMD EPYC).", "r²SCAN single point, 3 runs (16 atoms): from 20 s (5×5×5 k-mesh, light settings) to 91 s (32 k-points, spin-polarised) on 4 vCPUs (Intel Xeon), summing to 3.1 min.", "r²SCAN single point, 2 runs (16 atoms): 11 s (5×5×5 k-mesh, spin-polarised, light settings) and 16 s (588 k-points) on 16 vCPUs (Intel Xeon).", "r²SCAN relaxation, 5 runs (16 atoms): from 11 s (36 k-points, 2 steps) to 38 s (96 k-points, 6 steps) on 16 vCPUs (Intel Xeon), summing to 2.0 min.", "r²SCAN single point with band energies (16 atoms, 108 k-points, bands at 65 k-points): 17 s on 16 vCPUs (Intel Xeon).", "Together these used 56 vCPU-minutes."]}}